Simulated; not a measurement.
{"formula": "Li2ZnCl4", "space_group": "Fd-3m", "property": "electronic permittivity and Born charges", "method": {"name": "HSE06 perturbation theory, with the ions held, on the structure from r²SCAN", "program": "dft", "known_error": "In our tests of HSE06 on 19 crystals without moments, the electronic permittivity was typically 2% from the measured one, and at worst 35% too low."}, "notes": ["The indices and the reflectance, at normal incidence, hold well below the gap and above the vibrations, and the polarisability is by Clausius and Mossotti's relation.", "Tensors have x along a and y in the plane of a and b, and a Born tensor is that of the atom at its site's listed position, with a row for each direction of the field.", "The structure's stability wasn't tested in HSE06.", "The remaining notes are on the crystal's structure and ground state.", "The gap of a halide in r²SCAN is typically 25 to 35% too narrow, by our tests."], "structure": {"origin_choice": 2, "cell": {"a": 10.318}, "sites": [["Li", "16c", 0, 0, 0], ["Zn", "8b", 0.375, 0.375, 0.375], ["Cl", "32e", 0.247, 0.247, 0.247]], "relaxed_in": "r²SCAN", "starting_structure": "a measured one from the Crystallography Open Database"}, "values": {"electronic_permittivity": 2.93, "refractive_index": 1.71, "principal_refractive_indices": [1.71, 1.71, 1.71], "birefringence": 0.0, "reflectance_below_the_gap": 0.069, "electronic_polarisability_Å3_per_formula_unit": 12.8, "electronic_permittivity_tensor": [[2.93, 0, 0], [0, 2.93, 0], [0, 0, 2.93]], "born_charges_e": [{"site": "Li", "mean": 1.23, "tensor": [[1.23, -0.07, -0.07], [-0.07, 1.23, -0.07], [-0.07, -0.07, 1.23]]}, {"site": "Zn", "mean": 2.07}, {"site": "Cl", "mean": -1.13, "tensor": [[-1.13, -0.28, -0.28], [-0.28, -1.13, -0.28], [-0.28, -0.28, -1.13]]}]}, "ground_state": {"method": "r²SCAN", "program": "dft", "energy_above_hull_meV_per_atom": 0, "magnetic_order": "none"}, "run_times": {"this_property": ["HSE06 single point (14 atoms, 2×2×2 k-mesh): 3 s on 16 vCPUs (AMD EPYC).", "HSE06 DFPT permittivity and Born charges with their ground state (14 atoms, 2×2×2 k-mesh, 2×2×2 k-mesh for the field's response in a reduced basis, 6×6×6 k-mesh for the sum of the electric susceptibility, 2×2×2 k-mesh for the exact exchange in that response): 3.6 min on 16 vCPUs (AMD EPYC).", "Together these used 59 vCPU-minutes."]}}